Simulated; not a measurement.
{"formula": "Na2CaThF8", "space_group": "I-4m2", "property": "Bader charges", "method": {"name": "r²SCAN, with Bader's analysis of the density", "program": "our DFT code", "known_error": "In our tests on over 100 crystals, our DFT code's and VASP's mean charges of an element differed by 0.01 e in the median, and by about 0.3 e at most, in perchlorates, where our DFT code's match a calculation with all the electrons."}, "notes": ["A Bader charge is not an oxidation state: in a salt it's usually smaller, and in an alloy it also counts how the atoms share the space.", "Our own script averages the atoms' charges, and gives any maximum of the density on a bond between two like atoms of a non-metal or metalloid to those atoms.", "The values leave out spin–orbit coupling.", "The remaining notes are on the crystal's structure and ground state.", "The gap of a halide in r²SCAN is typically 25 to 35% too narrow, by our tests."], "structure": {"cell": {"a": 5.511, "c": 10.996}, "sites": [["Na", "2a", 0, 0, 0], ["Na", "2c", 0, 0.5, 0.25], ["Ca", "2b", 0, 0, 0.5], ["Th", "2d", 0, 0.5, 0.75], ["F", "16j", 0.2377, 0.2523, 0.6264]], "relaxed_in": "r²SCAN", "starting_structure": "a calculated one from the Alexandria database"}, "values": {"mean_charges_e": {"Na": 0.91, "Ca": 1.7, "Th": 3.01, "F": -0.82}, "mean_basin_volumes_Å3": {"Na": 8.2, "Ca": 11.4, "Th": 17.1, "F": 15.2}}, "ground_state": {"method": "r²SCAN", "program": "our DFT code", "energy_above_hull_meV_per_atom": 6, "magnetic_order": "none"}, "repeats": [{"of": "Bader's analysis", "report": ["The program critic2 divided VASP's r²SCAN density of our DFT code's structure among the atoms by Bader's method.", "Bader charges, in e, as each element's mean: Na +0.91, Ca +1.70, Th +3.02 and F −0.82."]}], "run_times": {"this_property": ["Our DFT code, r²SCAN single point with Bader charges (12 atoms, 245 k-points): 13 s on 4 vCPUs (Intel Xeon)."]}}